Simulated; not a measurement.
{"material": "amorphous P₀.₉Al₀.₁O₂.₄ on GaN", "family": "amorphous insulators on GaN and silicon carbide", "design": {"channel": "GaN", "host": "P", "guest": "Al", "share": 0.1, "nitrogen": 0}, "what": "one periodic stack of amorphous P₀.₉Al₀.₁O₂.₄ and GaN(0001), with two interfaces", "formula": "Al3Ga120H18N120O91P31", "method": "Quenched from the melt with the learned potential PET-MAD, and partly relaxed in r²SCAN with the channel's inner planes held. The barriers use this stack's line-up, HSE06 edges for the channel, and dielectric-dependent PBE0 edges for the vibrating glass. The channel is two mirrored halves, whose backs are capped with hydrogen and face each other across a gap.", "check_against_measurements": {"summary": "Barriers for holes were compared with 18 photoemission values from three groups, mostly of simple oxides on GaN. A change of insulator within one group's values was 0.63 eV off, against 1.03 eV for predicting no change, but among the metal oxides alone it was hardly better than predicting no change. Barriers for electrons failed the same check (1.6 eV off, no better than no change), and oxynitrides, the interface's own dipole and the other properties are unchecked.", "properties": {"barrier for holes": {"bar": "missed, with an error in a change of 0.63 eV, where 0.5 was allowed and predicting no change gives 1.03", "least_change_taken_as_resolved": "0.65 eV"}}, "failed": {"barrier for electrons": "an error in a change of 1.63 eV, against a bar of 0.50 and 1.60 for predicting no change"}}, "known_limit": "Against 12 measured cases on GaN and SiC, ten of this method's conduction edges were within about 0.8 eV, as often high as low. MgO's was about 3 eV too low, and that of an oxide of Al and Ti 1.5 eV too high. So a change in the barrier for electrons between insulators was no better than predicting none.", "caveats": ["By our own rule, a cell is partly crystallised if its cations' strongest Bragg peak is over half a perfect crystal's. Glassy ones have 0.15 to 0.4 of it, and some lie between.", "The hybrid's gaps of these glasses can miss those of real films by about 2 eV either way. Silica's is 9.9 eV against a measured 8.9 (Afanas'ev and Stesmans, 2000), and MgO's barriers on GaN are 2.3 eV for holes and 0.1 for electrons, against a measured 1.2 and 2.8 (Supardan and colleagues, 2019)."], "quench_ps": 13.8, "partly_crystallised": false, "strongest_bragg_peak_of_the_cations": 0.235, "barriers_ev": {"electrons": 5.2, "holes": 0.997}, "r2scan_gap_at_one_k_point_ev": 0.561, "largest_force_left_ev_angstrom": 0.296, "structure_from_learned_potential": {"lattice_angstrom": [[9.567, 5.524, 0.0], [-9.567, 5.524, 0.0], [0.0, 0.0, 49.257]], "sites_fractional": [["Ga", 0.0017, 0.4942, 0.574], ["Ga", 0.1661, 0.8319, 0.569], ["Ga", 0.0037, 0.001, 0.569], ["Ga", 0.1682, 0.3321, 0.5701], ["Ga", 0.334, 0.6631, 0.5726], ["Ga", 0.3376, 0.1667, 0.5674], ["Ga", 0.4982, 0.4968, 0.5665], ["Ga", 0.6667, 0.8367, 0.567], ["Ga", 0.4995, 0.9978, 0.567], ["Ga", 0.6655, 0.3298, 0.5706], ["Ga", 0.8275, 0.6638, 0.5693], ["Ga", 0.8321, 0.1689, 0.5693], ["N", 0.1658, 0.6632, 0.5596], ["N", 0.3309, 0.9959, 0.5557], ["N", 0.1694, 0.1641, 0.556], ["N", 0.3332, 0.4998, 0.5567], ["N", 0.4964, 0.8286, 0.555], ["N", 0.504, 0.3335, 0.5555], ["N", 0.666, 0.6671, 0.5568], ["N", 0.8384, 0.0037, 0.557], ["N", 0.6652, 0.1659, 0.5557], ["N", 0.8337, 0.501, 0.5582], ["N", 0.9955, 0.8285, 0.5574], ["N", 0.0018, 0.333, 0.5569], ["Ga", 0.1665, 0.6649, 0.5183], ["Ga", 0.3331, 0.9993, 0.5163], ["Ga", 0.1671, 0.1669, 0.5166], ["Ga", 0.3325, 0.5005, 0.517], ["Ga", 0.4985, 0.832, 0.5163], ["Ga", 0.5013, 0.333, 0.5162], ["Ga", 0.667, 0.6668, 0.5164], ["Ga", 0.8346, 0.0016, 0.5168], ["Ga", 0.6668, 0.167, 0.5165], ["Ga", 0.8338, 0.4997, 0.5179], ["Ga", 0.9993, 0.8325, 0.5169], ["Ga", 0.0005, 0.334, 0.5175], ["N", 0.0, 0.5, 0.5039], ["N", 0.1667, 0.8333, 0.5039], ["N", 0.0, 0.0, 0.5039], ["N", 0.1667, 0.3333, 0.5039], ["N", 0.3333, 0.6667, 0.5039], ["N", 0.3333, 0.1667, 0.5039], ["N", 0.5, 0.5, 0.5039], ["N", 0.6667, 0.8333, 0.5039], ["N", 0.5, 0.0, 0.5039], ["N", 0.6667, 0.3333, 0.5039], ["N", 0.8333, 0.6667, 0.5039], ["N", 0.8333, 0.1667, 0.5039], ["Ga", 0.0, 0.5, 0.4642], ["Ga", 0.1667, 0.8333, 0.4642], ["Ga", 0.0, 0.0, 0.4642], ["Ga", 0.1667, 0.3333, 0.4642], ["Ga", 0.3333, 0.6667, 0.4642], ["Ga", 0.3333, 0.1667, 0.4642], ["Ga", 0.5, 0.5, 0.4642], ["Ga", 0.6667, 0.8333, 0.4642], ["Ga", 0.5, 0.0, 0.4642], ["Ga", 0.6667, 0.3333, 0.4642], ["Ga", 0.8333, 0.6667, 0.4642], ["Ga", 0.8333, 0.1667, 0.4642], ["N", 0.1667, 0.6667, 0.4512], ["N", 0.3333, 1.0, 0.4512], ["N", 0.1667, 0.1667, 0.4512], ["N", 0.3333, 0.5, 0.4512], ["N", 0.5, 0.8333, 0.4512], ["N", 0.5, 0.3333, 0.4512], ["N", 0.6667, 0.6667, 0.4512], ["N", 0.8333, 1.0, 0.4512], ["N", 0.6667, 0.1667, 0.4512], ["N", 0.8333, 0.5, 0.4512], ["N", 0.0, 0.8333, 0.4512], ["N", 1.0, 0.3333, 0.4512], ["Ga", 0.1667, 0.6667, 0.4114], ["Ga", 0.3333, 1.0, 0.4114], ["Ga", 0.1667, 0.1667, 0.4114], ["Ga", 0.3333, 0.5, 0.4114], ["Ga", 0.5, 0.8333, 0.4114], ["Ga", 0.5, 0.3333, 0.4114], ["Ga", 0.6667, 0.6667, 0.4114], ["Ga", 0.8333, 1.0, 0.4114], ["Ga", 0.6667, 0.1667, 0.4114], ["Ga", 0.8333, 0.5, 0.4114], ["Ga", 0.0, 0.8333, 0.4114], ["Ga", 1.0, 0.3333, 0.4114], ["N", 0.0, 0.5, 0.3984], ["N", 0.1667, 0.8333, 0.3984], ["N", 0.0, 0.0, 0.3984], ["N", 0.1667, 0.3333, 0.3984], ["N", 0.3333, 0.6667, 0.3984], ["N", 0.3333, 0.1667, 0.3984], ["N", 0.5, 0.5, 0.3984], ["N", 0.6667, 0.8333, 0.3984], ["N", 0.5, 0.0, 0.3984], ["N", 0.6667, 0.3333, 0.3984], ["N", 0.8333, 0.6667, 0.3984], ["N", 0.8333, 0.1667, 0.3984], ["Ga", 0.0, 0.5, 0.3587], ["Ga", 0.1667, 0.8333, 0.3587], ["Ga", 0.0, 0.0, 0.3587], ["Ga", 0.1667, 0.3333, 0.3587], ["Ga", 0.3333, 0.6667, 0.3587], ["Ga", 0.3333, 0.1667, 0.3587], ["Ga", 0.5, 0.5, 0.3587], ["Ga", 0.6667, 0.8333, 0.3587], ["Ga", 0.5, 0.0, 0.3587], ["Ga", 0.6667, 0.3333, 0.3587], ["Ga", 0.8333, 0.6667, 0.3587], ["Ga", 0.8333, 0.1667, 0.3587], ["N", 0.1667, 0.6667, 0.3457], ["N", 0.3333, 1.0, 0.3457], ["N", 0.1667, 0.1667, 0.3457], ["N", 0.3333, 0.5, 0.3457], ["N", 0.5, 0.8333, 0.3457], ["N", 0.5, 0.3333, 0.3457], ["N", 0.6667, 0.6667, 0.3457], ["N", 0.8333, 1.0, 0.3457], ["N", 0.6667, 0.1667, 0.3457], ["N", 0.8333, 0.5, 0.3457], ["N", 0.0, 0.8333, 0.3457], ["N", 1.0, 0.3333, 0.3457], ["H", 0.3333, 1.0, 0.325], ["H", 0.1667, 0.1667, 0.325], ["H", 0.3333, 0.5, 0.325], ["H", 0.5, 0.8333, 0.325], ["H", 0.6667, 0.6667, 0.325], ["H", 0.6667, 0.1667, 0.325], ["H", 0.8333, 0.5, 0.325], ["H", 0.0, 0.8333, 0.325], ["H", 1.0, 0.3333, 0.325], ["Ga", 0.0028, 0.5009, 0.0013], ["Ga", 0.1652, 0.8317, 0.0004], ["Ga", 0.9998, 0.9968, 0.0001], ["Ga", 0.1601, 0.3315, 0.9985], ["Ga", 0.3369, 0.6641, 0.0011], ["Ga", 0.3297, 0.1613, 0.9994], ["Ga", 0.5014, 0.4977, 0.9997], ["Ga", 0.6682, 0.831, 0.0024], ["Ga", 0.4927, 0.9869, 0.9998], ["Ga", 0.6699, 0.3262, 0.0001], ["Ga", 0.8297, 0.6622, 0.0006], ["Ga", 0.8274, 0.1583, 0.003], ["N", 0.1706, 0.6681, 0.0131], ["N", 0.3325, 0.9974, 0.0131], ["N", 0.1657, 0.1684, 0.0122], ["N", 0.3314, 0.493, 0.0119], ["N", 0.5021, 0.8297, 0.0143], ["N", 0.5008, 0.3283, 0.0109], ["N", 0.6645, 0.6618, 0.0138], ["N", 0.8364, 0.9973, 0.014], ["N", 0.6578, 0.1564, 0.0135], ["N", 0.8331, 0.4966, 0.0127], ["N", 0.9959, 0.8277, 0.0131], ["N", 0.9948, 0.3294, 0.0132], ["Ga", 0.1677, 0.6677, 0.0529], ["Ga", 0.3336, 0.9999, 0.0527], ["Ga", 0.1667, 0.1674, 0.0523], ["Ga", 0.333, 0.4987, 0.0524], ["Ga", 0.5004, 0.8335, 0.0534], ["Ga", 0.4999, 0.3323, 0.0521], ["Ga", 0.6664, 0.6658, 0.0532], ["Ga", 0.8344, 0.9996, 0.0535], ["Ga", 0.6646, 0.165, 0.0531], ["Ga", 0.8334, 0.4997, 0.0528], ["Ga", 0.9995, 0.8327, 0.0528], ["Ga", 0.0001, 0.3331, 0.053], ["N", 0.0, 0.5, 0.0657], ["N", 0.1667, 0.8333, 0.0657], ["N", 0.0, 0.0, 0.0657], ["N", 0.1667, 0.3333, 0.0657], ["N", 0.3333, 0.6667, 0.0657], ["N", 0.3333, 0.1667, 0.0657], ["N", 0.5, 0.5, 0.0657], ["N", 0.6667, 0.8333, 0.0657], ["N", 0.5, 0.0, 0.0657], ["N", 0.6667, 0.3333, 0.0657], ["N", 0.8333, 0.6667, 0.0657], ["N", 0.8333, 0.1667, 0.0657], ["Ga", 0.0, 0.5, 0.1055], ["Ga", 0.1667, 0.8333, 0.1055], ["Ga", 0.0, 0.0, 0.1055], ["Ga", 0.1667, 0.3333, 0.1055], ["Ga", 0.3333, 0.6667, 0.1055], ["Ga", 0.3333, 0.1667, 0.1055], ["Ga", 0.5, 0.5, 0.1055], ["Ga", 0.6667, 0.8333, 0.1055], ["Ga", 0.5, 0.0, 0.1055], ["Ga", 0.6667, 0.3333, 0.1055], ["Ga", 0.8333, 0.6667, 0.1055], ["Ga", 0.8333, 0.1667, 0.1055], ["N", 0.1667, 0.6667, 0.1185], ["N", 0.3333, 1.0, 0.1185], ["N", 0.1667, 0.1667, 0.1185], ["N", 0.3333, 0.5, 0.1185], ["N", 0.5, 0.8333, 0.1185], ["N", 0.5, 0.3333, 0.1185], ["N", 0.6667, 0.6667, 0.1185], ["N", 0.8333, 1.0, 0.1185], ["N", 0.6667, 0.1667, 0.1185], ["N", 0.8333, 0.5, 0.1185], ["N", 0.0, 0.8333, 0.1185], ["N", 1.0, 0.3333, 0.1185], ["Ga", 0.1667, 0.6667, 0.1582], ["Ga", 0.3333, 1.0, 0.1582], ["Ga", 0.1667, 0.1667, 0.1582], ["Ga", 0.3333, 0.5, 0.1582], ["Ga", 0.5, 0.8333, 0.1582], ["Ga", 0.5, 0.3333, 0.1582], ["Ga", 0.6667, 0.6667, 0.1582], ["Ga", 0.8333, 1.0, 0.1582], ["Ga", 0.6667, 0.1667, 0.1582], ["Ga", 0.8333, 0.5, 0.1582], ["Ga", 0.0, 0.8333, 0.1582], ["Ga", 1.0, 0.3333, 0.1582], ["N", 0.0, 0.5, 0.1712], ["N", 0.1667, 0.8333, 0.1712], ["N", 0.0, 0.0, 0.1712], ["N", 0.1667, 0.3333, 0.1712], ["N", 0.3333, 0.6667, 0.1712], ["N", 0.3333, 0.1667, 0.1712], ["N", 0.5, 0.5, 0.1712], ["N", 0.6667, 0.8333, 0.1712], ["N", 0.5, 0.0, 0.1712], ["N", 0.6667, 0.3333, 0.1712], ["N", 0.8333, 0.6667, 0.1712], ["N", 0.8333, 0.1667, 0.1712], ["Ga", 0.0, 0.5, 0.2109], ["Ga", 0.1667, 0.8333, 0.2109], ["Ga", 0.0, 0.0, 0.2109], ["Ga", 0.1667, 0.3333, 0.2109], ["Ga", 0.3333, 0.6667, 0.2109], ["Ga", 0.3333, 0.1667, 0.2109], ["Ga", 0.5, 0.5, 0.2109], ["Ga", 0.6667, 0.8333, 0.2109], ["Ga", 0.5, 0.0, 0.2109], ["Ga", 0.6667, 0.3333, 0.2109], ["Ga", 0.8333, 0.6667, 0.2109], ["Ga", 0.8333, 0.1667, 0.2109], ["N", 0.1667, 0.6667, 0.2239], ["N", 0.3333, 1.0, 0.2239], ["N", 0.1667, 0.1667, 0.2239], ["N", 0.3333, 0.5, 0.2239], ["N", 0.5, 0.8333, 0.2239], ["N", 0.5, 0.3333, 0.2239], ["N", 0.6667, 0.6667, 0.2239], ["N", 0.8333, 1.0, 0.2239], ["N", 0.6667, 0.1667, 0.2239], ["N", 0.8333, 0.5, 0.2239], ["N", 0.0, 0.8333, 0.2239], ["N", 1.0, 0.3333, 0.2239], ["H", 0.3333, 1.0, 0.2446], ["H", 0.1667, 0.1667, 0.2446], ["H", 0.3333, 0.5, 0.2446], ["H", 0.5, 0.8333, 0.2446], ["H", 0.6667, 0.6667, 0.2446], ["H", 0.6667, 0.1667, 0.2446], ["H", 0.8333, 0.5, 0.2446], ["H", 0.0, 0.8333, 0.2446], ["H", 1.0, 0.3333, 0.2446], ["O", 0.5654, 0.2644, 0.8976], ["O", 0.5129, 0.9807, 0.6042], ["O", 0.0472, 0.833, 0.7914], ["O", 0.754, 0.0034, 0.7926], ["O", 0.671, 0.1469, 0.9239], ["P", 0.4478, 0.4449, 0.633], ["O", 0.0605, 0.6736, 0.6671], ["P", 0.4143, 0.796, 0.9455], ["O", 0.0137, 0.8431, 0.6461], ["O", 0.1484, 0.9826, 0.9212], ["P", 0.8147, 0.323, 0.6195], ["O", 0.675, 0.4746, 0.9246], ["O", 0.5368, 0.5062, 0.962], ["O", 0.8008, 0.0672, 0.6628], ["P", 0.8718, 0.8212, 0.7181], ["P", 0.9688, 0.7371, 0.6699], ["P", 0.6439, 0.1786, 0.8933], ["O", 0.5499, 0.8282, 0.9288], ["O", 0.7069, 0.8387, 0.9663], ["P", 0.9362, 0.4172, 0.8142], ["O", 0.6201, 0.1366, 0.7864], ["O", 0.0896, 0.4752, 0.8224], ["O", 0.8121, 0.6386, 0.6621], ["O", 0.0849, 0.9553, 0.8407], ["O", 0.8669, 0.433, 0.8426], ["O", 0.4291, 0.3071, 0.6446], ["Al", 0.1775, 0.6518, 0.8967], ["O", 0.5541, 0.8811, 0.6462], ["P", 0.1838, 0.4677, 0.85], ["O", 0.8324, 0.2056, 0.6057], ["P", 0.6989, 0.8473, 0.9354], ["O", 0.1561, 0.8592, 0.9634], ["O", 0.1804, 0.2697, 0.6056], ["O", 0.2728, 0.0684, 0.877], ["P", 0.7267, 0.6847, 0.6418], ["O", 0.0572, 0.3096, 0.6454], ["O", 0.9874, 0.8158, 0.6964], ["O", 0.6798, 0.3172, 0.608], ["O", 0.0445, 0.5246, 0.9646], ["O", 0.3184, 0.454, 0.6406], ["O", 0.2684, 0.6393, 0.6699], ["O", 0.0504, 0.6789, 0.7537], ["O", 0.8113, 0.3062, 0.6497], ["O", 0.1715, 0.4818, 0.6039], ["O", 0.3047, 0.2178, 0.8368], ["O", 0.7988, 0.3026, 0.8861], ["O", 0.3913, 0.15, 0.7455], ["P", 0.6064, 0.4222, 0.8945], ["P", 0.445, 0.2198, 0.8255], ["O", 0.9347, 0.9826, 0.7183], ["O", 0.572, 0.5663, 0.6494], ["O", 0.7982, 0.2372, 0.7073], ["P", 0.2301, 0.055, 0.8454], ["O", 0.1633, 0.8562, 0.607], ["Al", 0.9105, 0.2555, 0.6751], ["O", 0.1799, 0.1414, 0.771], ["O", 0.294, 0.1248, 0.9623], ["O", 0.4515, 0.9251, 0.9633], ["O", 0.3568, 0.0483, 0.8299], ["O", 0.9138, 0.3195, 0.935], ["O", 0.3902, 0.0208, 0.9156], ["O", 0.879, 0.5692, 0.7127], ["P", 0.2588, 0.9656, 0.9006], ["P", 0.9929, 0.5761, 0.7291], ["O", 0.3796, 0.6716, 0.9647], ["O", 0.0222, 0.9812, 0.6068], ["P", 0.3985, 0.1552, 0.6329], ["O", 0.0247, 0.2241, 0.7008], ["O", 0.9861, 0.5554, 0.8876], ["O", 0.3038, 0.7534, 0.9246], ["O", 0.9061, 0.7875, 0.7469], ["P", 0.6797, 0.9234, 0.6676], ["O", 0.6187, 0.8739, 0.694], ["P", 0.2355, 0.104, 0.7478], ["O", 0.7696, 0.6794, 0.6133], ["O", 0.8287, 0.1957, 0.7577], ["O", 0.1638, 0.9331, 0.7442], ["O", 0.1274, 0.3491, 0.9611], ["O", 0.9341, 0.4684, 0.6095], ["O", 0.4044, 0.7203, 0.6084], ["O", 0.0307, 0.9973, 0.9629], ["O", 0.1959, 0.1466, 0.7192], ["P", 0.6708, 0.5791, 0.9455], ["O", 0.2323, 0.0619, 0.6381], ["O", 0.8102, 0.9586, 0.92], ["O", 0.8621, 0.2527, 0.8095], ["O", 0.5688, 0.2932, 0.8427], ["O", 0.6647, 0.867, 0.6039], ["P", 0.0623, 0.111, 0.7006], ["O", 0.2262, 0.6034, 0.8663], ["P", 0.7575, 0.1339, 0.7876], ["P", 0.1109, 0.939, 0.6229], ["O", 0.9035, 0.4863, 0.7927], ["O", 0.4875, 0.4676, 0.6039], ["O", 0.6762, 0.6944, 0.9266], ["O", 0.0797, 0.3404, 0.865], ["O", 0.5894, 0.0602, 0.8755], ["O", 0.0764, 0.062, 0.674], ["O", 0.7447, 0.821, 0.653], ["O", 0.7152, 0.3113, 0.9631], ["P", 0.806, 0.2857, 0.7358], ["O", 0.1383, 0.6374, 0.7132], ["O", 0.8017, 0.6331, 0.9628], ["O", 0.3068, 0.4714, 0.837], ["O", 0.7788, 0.1214, 0.9662], ["O", 0.4664, 0.2559, 0.7955], ["O", 0.6831, 0.303, 0.7443], ["P", 0.1331, 0.5863, 0.6825], ["O", 0.0155, 0.441, 0.6829], ["O", 0.9539, 0.4294, 0.7404], ["O", 0.7447, 0.4936, 0.8768], ["O", 0.1804, 0.8169, 0.8901], ["O", 0.4759, 0.108, 0.649], ["O", 0.731, 0.7264, 0.7094], ["Al", 0.5391, 0.2138, 0.7676], ["P", 0.1598, 0.9923, 0.9526], ["P", 0.5323, 0.8624, 0.615], ["O", 0.498, 0.4531, 0.888], ["P", 0.7681, 0.2262, 0.9481], ["O", 0.4044, 0.1695, 0.6022], ["P", 0.1654, 0.3745, 0.6243], ["P", 0.8607, 0.451, 0.873], ["O", 0.1438, 0.4997, 0.9199], ["P", 0.0452, 0.8153, 0.7626], ["P", 0.0704, 0.4302, 0.9453]]}, "structure_after_r2scan": {"lattice_angstrom": [[9.567, 5.524, 0.0], [-9.567, 5.524, 0.0], [0.0, 0.0, 49.257]], "sites_fractional": [["Ga", 0.0032, 0.4977, 0.5734], ["Ga", 0.1656, 0.8347, 0.5705], ["Ga", 0.0037, 0.0022, 0.5696], ["Ga", 0.1688, 0.3321, 0.5691], ["Ga", 0.3319, 0.6611, 0.575], ["Ga", 0.3382, 0.1684, 0.5679], ["Ga", 0.499, 0.4985, 0.5672], ["Ga", 0.6676, 0.8393, 0.5675], ["Ga", 0.499, 0.9984, 0.5668], ["Ga", 0.6656, 0.3312, 0.57], ["Ga", 0.8292, 0.6657, 0.5696], ["Ga", 0.8324, 0.1698, 0.5695], ["N", 0.1678, 0.6675, 0.5599], ["N", 0.3302, 0.9973, 0.5561], ["N", 0.1699, 0.1648, 0.556], ["N", 0.3346, 0.5016, 0.5569], ["N", 0.496, 0.8284, 0.5554], ["N", 0.504, 0.3353, 0.5555], ["N", 0.6669, 0.6692, 0.5572], ["N", 0.8398, 0.0057, 0.5568], ["N", 0.6656, 0.1668, 0.5555], ["N", 0.8342, 0.5024, 0.5578], ["N", 0.9964, 0.8306, 0.5574], ["N", 0.0027, 0.335, 0.5569], ["Ga", 0.1674, 0.6662, 0.5187], ["Ga", 0.3326, 0.9992, 0.5166], ["Ga", 0.1671, 0.1667, 0.5167], ["Ga", 0.333, 0.5014, 0.5173], ["Ga", 0.4983, 0.8316, 0.5167], ["Ga", 0.5012, 0.3334, 0.5164], ["Ga", 0.6672, 0.6672, 0.5168], ["Ga", 0.8349, 0.0019, 0.517], ["Ga", 0.6668, 0.167, 0.5165], ["Ga", 0.8339, 0.5003, 0.5178], ["Ga", 0.9996, 0.8328, 0.5172], ["Ga", 0.0004, 0.3342, 0.5174], ["N", 0.0, 0.5, 0.5039], ["N", 0.1667, 0.8333, 0.5039], ["N", 0.0, 0.0, 0.5039], ["N", 0.1667, 0.3333, 0.5039], ["N", 0.3333, 0.6667, 0.5039], ["N", 0.3333, 0.1667, 0.5039], ["N", 0.5, 0.5, 0.5039], ["N", 0.6667, 0.8333, 0.5039], ["N", 0.5, 0.0, 0.5039], ["N", 0.6667, 0.3333, 0.5039], ["N", 0.8333, 0.6667, 0.5039], ["N", 0.8333, 0.1667, 0.5039], ["Ga", 0.0, 0.5, 0.4642], ["Ga", 0.1667, 0.8333, 0.4642], ["Ga", 0.0, 0.0, 0.4642], ["Ga", 0.1667, 0.3333, 0.4642], ["Ga", 0.3333, 0.6667, 0.4642], ["Ga", 0.3333, 0.1667, 0.4642], ["Ga", 0.5, 0.5, 0.4642], ["Ga", 0.6667, 0.8333, 0.4642], ["Ga", 0.5, 0.0, 0.4642], ["Ga", 0.6667, 0.3333, 0.4642], ["Ga", 0.8333, 0.6667, 0.4642], ["Ga", 0.8333, 0.1667, 0.4642], ["N", 0.1667, 0.6667, 0.4512], ["N", 0.3333, 1.0, 0.4512], ["N", 0.1667, 0.1667, 0.4512], ["N", 0.3333, 0.5, 0.4512], ["N", 0.5, 0.8333, 0.4512], ["N", 0.5, 0.3333, 0.4512], ["N", 0.6667, 0.6667, 0.4512], ["N", 0.8333, 1.0, 0.4512], ["N", 0.6667, 0.1667, 0.4512], ["N", 0.8333, 0.5, 0.4512], ["N", 0.0, 0.8333, 0.4512], ["N", 1.0, 0.3333, 0.4512], ["Ga", 0.1667, 0.6667, 0.4114], ["Ga", 0.3333, 1.0, 0.4114], ["Ga", 0.1667, 0.1667, 0.4114], ["Ga", 0.3333, 0.5, 0.4114], ["Ga", 0.5, 0.8333, 0.4114], ["Ga", 0.5, 0.3333, 0.4114], ["Ga", 0.6667, 0.6667, 0.4114], ["Ga", 0.8333, 1.0, 0.4114], ["Ga", 0.6667, 0.1667, 0.4114], ["Ga", 0.8333, 0.5, 0.4114], ["Ga", 0.0, 0.8333, 0.4114], ["Ga", 1.0, 0.3333, 0.4114], ["N", 0.0, 0.5, 0.3984], ["N", 0.1667, 0.8333, 0.3984], ["N", 0.0, 0.0, 0.3984], ["N", 0.1667, 0.3333, 0.3984], ["N", 0.3333, 0.6667, 0.3984], ["N", 0.3333, 0.1667, 0.3984], ["N", 0.5, 0.5, 0.3984], ["N", 0.6667, 0.8333, 0.3984], ["N", 0.5, 0.0, 0.3984], ["N", 0.6667, 0.3333, 0.3984], ["N", 0.8333, 0.6667, 0.3984], ["N", 0.8333, 0.1667, 0.3984], ["Ga", 0.0, 0.5, 0.3587], ["Ga", 0.1667, 0.8333, 0.3587], ["Ga", 0.0, 0.0, 0.3587], ["Ga", 0.1667, 0.3333, 0.3587], ["Ga", 0.3333, 0.6667, 0.3587], ["Ga", 0.3333, 0.1667, 0.3587], ["Ga", 0.5, 0.5, 0.3587], ["Ga", 0.6667, 0.8333, 0.3587], ["Ga", 0.5, 0.0, 0.3587], ["Ga", 0.6667, 0.3333, 0.3587], ["Ga", 0.8333, 0.6667, 0.3587], ["Ga", 0.8333, 0.1667, 0.3587], ["N", 0.1667, 0.6667, 0.3457], ["N", 0.3333, 1.0, 0.3457], ["N", 0.1667, 0.1667, 0.3457], ["N", 0.3333, 0.5, 0.3457], ["N", 0.5, 0.8333, 0.3457], ["N", 0.5, 0.3333, 0.3457], ["N", 0.6667, 0.6667, 0.3457], ["N", 0.8333, 1.0, 0.3457], ["N", 0.6667, 0.1667, 0.3457], ["N", 0.8333, 0.5, 0.3457], ["N", 0.0, 0.8333, 0.3457], ["N", 1.0, 0.3333, 0.3457], ["H", 0.3333, 1.0, 0.325], ["H", 0.1667, 0.1667, 0.325], ["H", 0.3333, 0.5, 0.325], ["H", 0.5, 0.8333, 0.325], ["H", 0.6667, 0.6667, 0.325], ["H", 0.6667, 0.1667, 0.325], ["H", 0.8333, 0.5, 0.325], ["H", 0.0, 0.8333, 0.325], ["H", 1.0, 0.3333, 0.325], ["Ga", 0.0027, 0.504, 0.0005], ["Ga", 0.1654, 0.8361, 0.9994], ["Ga", 0.9996, 0.0006, 0.0002], ["Ga", 0.1611, 0.3353, 0.9979], ["Ga", 0.3368, 0.6677, 0.0004], ["Ga", 0.3298, 0.165, 0.9992], ["Ga", 0.5035, 0.5015, 0.9991], ["Ga", 0.6676, 0.8339, 0.0021], ["Ga", 0.4931, 0.9903, 0.9995], ["Ga", 0.6718, 0.3296, 0.9994], ["Ga", 0.8305, 0.6667, 0.0006], ["Ga", 0.8282, 0.1619, 0.0019], ["N", 0.1705, 0.6719, 0.0127], ["N", 0.3327, 0.0006, 0.0129], ["N", 0.1661, 0.1723, 0.0125], ["N", 0.333, 0.4969, 0.0116], ["N", 0.5015, 0.8323, 0.0143], ["N", 0.5022, 0.3314, 0.0108], ["N", 0.6651, 0.6656, 0.0139], ["N", 0.836, 0.0008, 0.0139], ["N", 0.6588, 0.1594, 0.0132], ["N", 0.8338, 0.5002, 0.0126], ["N", 0.997, 0.8318, 0.0132], ["N", 0.9956, 0.3329, 0.0129], ["Ga", 0.1676, 0.6683, 0.0525], ["Ga", 0.3335, 0.0001, 0.0524], ["Ga", 0.1667, 0.1681, 0.0522], ["Ga", 0.3332, 0.4991, 0.0519], ["Ga", 0.5002, 0.8337, 0.0532], ["Ga", 0.5002, 0.3327, 0.0517], ["Ga", 0.6664, 0.6663, 0.053], ["Ga", 0.8344, 0.0002, 0.0532], ["Ga", 0.6646, 0.1652, 0.0527], ["Ga", 0.8335, 0.5001, 0.0525], ["Ga", 0.9997, 0.8331, 0.0526], ["Ga", 0.0, 0.3334, 0.0526], ["N", 0.0, 0.5, 0.0657], ["N", 0.1667, 0.8333, 0.0657], ["N", 0.0, 0.0, 0.0657], ["N", 0.1667, 0.3333, 0.0657], ["N", 0.3333, 0.6667, 0.0657], ["N", 0.3333, 0.1667, 0.0657], ["N", 0.5, 0.5, 0.0657], ["N", 0.6667, 0.8333, 0.0657], ["N", 0.5, 0.0, 0.0657], ["N", 0.6667, 0.3333, 0.0657], ["N", 0.8333, 0.6667, 0.0657], ["N", 0.8333, 0.1667, 0.0657], ["Ga", 0.0, 0.5, 0.1055], ["Ga", 0.1667, 0.8333, 0.1055], ["Ga", 0.0, 0.0, 0.1055], ["Ga", 0.1667, 0.3333, 0.1055], ["Ga", 0.3333, 0.6667, 0.1055], ["Ga", 0.3333, 0.1667, 0.1055], ["Ga", 0.5, 0.5, 0.1055], ["Ga", 0.6667, 0.8333, 0.1055], ["Ga", 0.5, 0.0, 0.1055], ["Ga", 0.6667, 0.3333, 0.1055], ["Ga", 0.8333, 0.6667, 0.1055], ["Ga", 0.8333, 0.1667, 0.1055], ["N", 0.1667, 0.6667, 0.1185], ["N", 0.3333, 1.0, 0.1185], ["N", 0.1667, 0.1667, 0.1185], ["N", 0.3333, 0.5, 0.1185], ["N", 0.5, 0.8333, 0.1185], ["N", 0.5, 0.3333, 0.1185], ["N", 0.6667, 0.6667, 0.1185], ["N", 0.8333, 1.0, 0.1185], ["N", 0.6667, 0.1667, 0.1185], ["N", 0.8333, 0.5, 0.1185], ["N", 0.0, 0.8333, 0.1185], ["N", 1.0, 0.3333, 0.1185], ["Ga", 0.1667, 0.6667, 0.1582], ["Ga", 0.3333, 1.0, 0.1582], ["Ga", 0.1667, 0.1667, 0.1582], ["Ga", 0.3333, 0.5, 0.1582], ["Ga", 0.5, 0.8333, 0.1582], ["Ga", 0.5, 0.3333, 0.1582], ["Ga", 0.6667, 0.6667, 0.1582], ["Ga", 0.8333, 1.0, 0.1582], ["Ga", 0.6667, 0.1667, 0.1582], ["Ga", 0.8333, 0.5, 0.1582], ["Ga", 0.0, 0.8333, 0.1582], ["Ga", 1.0, 0.3333, 0.1582], ["N", 0.0, 0.5, 0.1712], ["N", 0.1667, 0.8333, 0.1712], ["N", 0.0, 0.0, 0.1712], ["N", 0.1667, 0.3333, 0.1712], ["N", 0.3333, 0.6667, 0.1712], ["N", 0.3333, 0.1667, 0.1712], ["N", 0.5, 0.5, 0.1712], ["N", 0.6667, 0.8333, 0.1712], ["N", 0.5, 0.0, 0.1712], ["N", 0.6667, 0.3333, 0.1712], ["N", 0.8333, 0.6667, 0.1712], ["N", 0.8333, 0.1667, 0.1712], ["Ga", 0.0, 0.5, 0.2109], ["Ga", 0.1667, 0.8333, 0.2109], ["Ga", 0.0, 0.0, 0.2109], ["Ga", 0.1667, 0.3333, 0.2109], ["Ga", 0.3333, 0.6667, 0.2109], ["Ga", 0.3333, 0.1667, 0.2109], ["Ga", 0.5, 0.5, 0.2109], ["Ga", 0.6667, 0.8333, 0.2109], ["Ga", 0.5, 0.0, 0.2109], ["Ga", 0.6667, 0.3333, 0.2109], ["Ga", 0.8333, 0.6667, 0.2109], ["Ga", 0.8333, 0.1667, 0.2109], ["N", 0.1667, 0.6667, 0.2239], ["N", 0.3333, 1.0, 0.2239], ["N", 0.1667, 0.1667, 0.2239], ["N", 0.3333, 0.5, 0.2239], ["N", 0.5, 0.8333, 0.2239], ["N", 0.5, 0.3333, 0.2239], ["N", 0.6667, 0.6667, 0.2239], ["N", 0.8333, 1.0, 0.2239], ["N", 0.6667, 0.1667, 0.2239], ["N", 0.8333, 0.5, 0.2239], ["N", 0.0, 0.8333, 0.2239], ["N", 1.0, 0.3333, 0.2239], ["H", 0.3333, 1.0, 0.2446], ["H", 0.1667, 0.1667, 0.2446], ["H", 0.3333, 0.5, 0.2446], ["H", 0.5, 0.8333, 0.2446], ["H", 0.6667, 0.6667, 0.2446], ["H", 0.6667, 0.1667, 0.2446], ["H", 0.8333, 0.5, 0.2446], ["H", 0.0, 0.8333, 0.2446], ["H", 1.0, 0.3333, 0.2446], ["O", 0.5736, 0.2801, 0.8976], ["O", 0.5094, 0.9868, 0.6038], ["O", 0.1019, 0.8792, 0.7891], ["O", 0.7932, 0.0664, 0.7894], ["O", 0.6777, 0.1619, 0.9232], ["P", 0.456, 0.4556, 0.6337], ["O", 0.0951, 0.7309, 0.6659], ["P", 0.4111, 0.8053, 0.9449], ["O", 0.0052, 0.8627, 0.6485], ["O", 0.1422, 0.9989, 0.921], ["P", 0.8149, 0.3287, 0.6187], ["O", 0.6911, 0.4904, 0.925], ["O", 0.5446, 0.5125, 0.9621], ["O", 0.8151, 0.0869, 0.6649], ["P", 0.9051, 0.886, 0.7188], ["P", 0.9755, 0.7567, 0.6757], ["P", 0.6464, 0.1915, 0.8918], ["O", 0.5427, 0.8304, 0.9279], ["O", 0.6978, 0.8466, 0.966], ["P", 0.9417, 0.4752, 0.8124], ["O", 0.6433, 0.1829, 0.7828], ["O", 0.0993, 0.5377, 0.8201], ["O", 0.8179, 0.6594, 0.6657], ["O", 0.0996, 0.0418, 0.8389], ["O", 0.8732, 0.4853, 0.8401], ["O", 0.4292, 0.3144, 0.6449], ["Al", 0.1752, 0.6755, 0.8971], ["O", 0.5693, 0.9107, 0.6459], ["P", 0.1591, 0.5052, 0.8489], ["O", 0.8306, 0.2091, 0.6055], ["P", 0.6933, 0.853, 0.935], ["O", 0.1545, 0.87, 0.9628], ["O", 0.1845, 0.2867, 0.6052], ["O", 0.2751, 0.0925, 0.877], ["P", 0.7334, 0.6996, 0.6443], ["O", 0.0631, 0.3324, 0.6441], ["O", 0.0114, 0.8775, 0.6964], ["O", 0.6812, 0.3242, 0.6073], ["O", 0.0466, 0.5313, 0.9641], ["O", 0.3258, 0.4664, 0.6404], ["O", 0.2807, 0.6623, 0.6627], ["O", 0.0934, 0.7483, 0.746], ["O", 0.8094, 0.314, 0.649], ["O", 0.1857, 0.506, 0.6037], ["O", 0.353, 0.2734, 0.8407], ["O", 0.799, 0.3022, 0.8828], ["O", 0.42, 0.2221, 0.7459], ["P", 0.6297, 0.4427, 0.8933], ["P", 0.4694, 0.246, 0.8264], ["O", 0.968, 0.0465, 0.7191], ["O", 0.5777, 0.573, 0.651], ["O", 0.8146, 0.2879, 0.7055], ["P", 0.2458, 0.1091, 0.8456], ["O", 0.1499, 0.8539, 0.6084], ["Al", 0.9232, 0.2889, 0.6736], ["O", 0.2081, 0.1899, 0.7751], ["O", 0.2892, 0.1349, 0.9625], ["O", 0.4545, 0.9348, 0.9631], ["O", 0.3533, 0.0781, 0.8283], ["O", 0.9225, 0.3295, 0.9336], ["O", 0.3836, 0.04, 0.9169], ["O", 0.9327, 0.6422, 0.7037], ["P", 0.2577, 0.9877, 0.9004], ["P", 0.0371, 0.6376, 0.7238], ["O", 0.3723, 0.6789, 0.9639], ["O", 0.0265, 0.9939, 0.607], ["P", 0.3961, 0.1606, 0.6334], ["O", 0.0442, 0.2791, 0.6994], ["O", 0.9872, 0.5723, 0.8919], ["O", 0.299, 0.7716, 0.9248], ["O", 0.9421, 0.8502, 0.7478], ["P", 0.6873, 0.9457, 0.6688], ["O", 0.6159, 0.8972, 0.6944], ["P", 0.2645, 0.1724, 0.7498], ["O", 0.7738, 0.6915, 0.6158], ["O", 0.8591, 0.2622, 0.7555], ["O", 0.1959, 0.0041, 0.742], ["O", 0.1324, 0.3587, 0.9609], ["O", 0.9374, 0.4719, 0.6088], ["O", 0.4223, 0.731, 0.6093], ["O", 0.0261, 0.0048, 0.9632], ["O", 0.2202, 0.232, 0.7242], ["P", 0.6783, 0.5893, 0.9451], ["O", 0.2323, 0.0645, 0.6388], ["O", 0.8045, 0.9672, 0.9202], ["O", 0.8797, 0.3114, 0.807], ["O", 0.5965, 0.2877, 0.8419], ["O", 0.6775, 0.8906, 0.6035], ["P", 0.0976, 0.1783, 0.7021], ["O", 0.2287, 0.6404, 0.8657], ["P", 0.7859, 0.1917, 0.7853], ["P", 0.1036, 0.9419, 0.6247], ["O", 0.9113, 0.5411, 0.7899], ["O", 0.4974, 0.4789, 0.6046], ["O", 0.6757, 0.703, 0.9268], ["O", 0.0114, 0.4078, 0.8634], ["O", 0.5774, 0.0627, 0.8769], ["O", 0.1364, 0.1339, 0.6775], ["O", 0.7408, 0.8323, 0.6547], ["O", 0.7292, 0.3239, 0.9633], ["P", 0.8224, 0.3398, 0.7336], ["O", 0.173, 0.6695, 0.7084], ["O", 0.8086, 0.652, 0.9631], ["O", 0.2384, 0.4378, 0.8423], ["O", 0.7875, 0.1323, 0.9651], ["O", 0.4921, 0.299, 0.7971], ["O", 0.7024, 0.3599, 0.7426], ["P", 0.1503, 0.6229, 0.6762], ["O", 0.0221, 0.4838, 0.6769], ["O", 0.9659, 0.493, 0.7365], ["O", 0.7629, 0.5011, 0.877], ["O", 0.1801, 0.8405, 0.8894], ["O", 0.4779, 0.117, 0.6491], ["O", 0.7617, 0.7886, 0.7121], ["Al", 0.5649, 0.2716, 0.7679], ["P", 0.156, 0.0028, 0.9522], ["P", 0.5427, 0.8785, 0.6153], ["O", 0.5221, 0.477, 0.8879], ["P", 0.7765, 0.2371, 0.9468], ["O", 0.4018, 0.1763, 0.6027], ["P", 0.176, 0.3954, 0.6238], ["P", 0.8962, 0.4585, 0.8715], ["O", 0.1563, 0.5142, 0.9199], ["P", 0.087, 0.8793, 0.7602], ["P", 0.0774, 0.4406, 0.9445]]}, "definitions": "The barrier for holes is the channel's valence edge less the insulator's, and that for electrons is the insulator's conduction edge less the channel's. By our own rule, the glass's valence edge passes over one filled level for every 20 anions, which in oxides usually puts it 0.2 to 0.7 eV under the highest, and with nitrogen can put it further. Its conduction edge passes over up to as many empty levels that are spread over fewer than ten atoms.", "run_times": ["r²SCAN and HSE06 on the channel's crystal (4 atoms): 11 s on 16 vCPUs (Intel Xeon).", "melt, quench and vibrations of the glass with PET-MAD, 6 runs (109 atoms): 1,980 to 2,245 s each on 4 vCPUs (AMD EPYC).", "r²SCAN relaxation of the glass in the DFT code, 6 runs (109 atoms): 402 to 866 s each on 16 vCPUs (AMD EPYC, Intel Xeon).", "levels of the glass in the DFT code, once with HSE06 and twice with dielectric-dependent PBE0, 6 runs (109 atoms): 242 to 1,075 s each on 16 vCPUs (AMD EPYC, Intel Xeon).", "melt and quench of the insulator on the channel with PET-MAD, 10 runs (293 atoms): 911 to 1,901 s each on 16 vCPUs (AMD EPYC, Intel Xeon).", "r²SCAN relaxation of the stack in the DFT code, 10 runs (383 atoms): 719 to 1,563 s each on 16 vCPUs (AMD EPYC, Intel Xeon)."]}